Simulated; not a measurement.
{"formula": "ZnS", "space_group": "F-43m", "property": "sound speeds, the Debye temperature, and rough estimates of the thermal conductivity", "method": {"name": "Christoffel's equation for sound, starting from the crystal as relaxed in OFR2", "program": "VASP 6.6.1", "run_in": "OFR2", "by_quantity": ["Debye temperature, longitudinal speed of sound, transverse speed of sound: OFR2, from the elastic constants"], "in_general": "The elastic constants, from strained cells in the ground state's own method, give the speeds and the Debye temperature. Cahill's model gives the conductivity of a glass, and Slack's formula a rough one for the crystal, with no scattering calculated and the anharmonicity guessed from Poisson's ratio. In our test on 51 measured crystals, with r²SCAN's elastic constants, Slack's was typically off by a factor of 2.6, either way. The ground state's own program gives the stresses. Our own scripts fit the elastic constants to them, and apply the published formulas."}, "structure": {"cell": {"a": 5.357}, "sites": [["Zn", "4a", 0, 0, 0], ["S", "4c", 0.25, 0.25, 0.25]], "relaxed_in": "OFR2", "starting_structure": "a measured one from the Crystallography Open Database"}, "values": {"longitudinal_sound_speed_of_a_polycrystal_in_km/s": 5.41, "shear_sound_speed_of_a_polycrystal_in_km/s": 2.84, "Debye_mean_of_the_sound_speeds_in_km/s": 3.14, "highest_sound_speed_in_any_direction_in_km/s": 5.79, "lowest_sound_speed_in_any_direction_in_km/s": 2.21, "acoustic_impedance_of_a_polycrystal_in_MRayl": 22.8, "Debye_temperature_from_the_elastic_constants_in_K": 349, "least_lattice_thermal_conductivity_at_300_K_by_Cahill's_model_in_W/(m_K)": 0.78, "lattice_thermal_conductivity_at_300_K_by_Slack's_formula_in_W/(m_K)": 10.8}, "notes_on_the_results": {"notes": ["Sound, from the elastic constants by VASP's OFR2: in a polycrystal 5.41 km/s lengthwise and 2.84 in shear, from a bulk modulus of 77.8 GPa, a shear modulus of 34.1 GPa and a density of 4.21 g/cm³. Its acoustic impedance is 22.8 MRayl.", "The three waves' speeds in km/s are 5.00, 3.37 and 3.37 along a. Over all directions they range from 2.21 to 5.79.", "Debye temperature: 349 K, from a mean speed of 3.14 km/s, which is over the single crystal's directions and weights the slowest waves most.", "Cahill's model gives 0.78 W/(m K) at 300 K for the conductivity that its lattice would have as a glass, which is roughly the least that it could have.", "Slack's formula gives 11 W/(m K) at 300 K, for 2 atoms in the primitive cell and a Grüneisen parameter of 1.83, which is only guessed from Poisson's ratio, 0.31. No scattering of phonons was calculated."]}, "run_times": {"this_calculation": ["The learned potential PET-OMat, finite-difference Hessian to precondition DFT's relaxation, 2 runs (2 atoms): 10 to 11 s each on 4 vCPUs (AMD EPYC).", "VASP, OFR2 relaxation in a fixed cell for the elastic constants, 2 runs (2 atoms, 8×8×8 k-mesh, 3 steps): 55 to 56 s each on 4 vCPUs (Intel Xeon).", "Together these used 8.8 vCPU-minutes."]}}